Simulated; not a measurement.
{"material": "ScRe₂ on H-terminated diamond(111)", "family": "contacts to diamond", "design": {"semiconductor": "diamond", "face": "(111)", "contact": "ScRe2", "termination": "H"}, "name": "ScRe₂ on H-terminated diamond(111)", "semiconductor": "diamond", "semiconductor_face": "(111)", "contact": "ScRe2", "contact_structure": "relaxed from COD 1522214", "contact_space_group": "P6_3/mmc", "spin": "none, so any magnetic order is left out", "terminating_element": "H", "segregated_element": null, "method": "Periodic cells of alternating semiconductor and contact, each with two interfaces and its own orientation of the contact, which takes the strain. The learned potential PET-MAD chose each cell's endings and arrangement. Our DFT code then relaxed all but the semiconductor's middle in r²SCAN (PAW, 480 eV). A barrier joins r²SCAN's Fermi level to the bulk's HSE06 band edges through the electrostatic potential in that middle, with spin–orbit coupling in the valence edge. It and the interface energy are means of the cell's two interfaces. The interface energy is against the bulk semiconductor and the strained contact, whose strain energy is the learned potential's, at the chemical potentials given, which are in the middle of any range that is left free, and against the pure element for any added atoms. That with no reservoir has each cell at the potentials that favour it least, of those that the two crystals allow. A relaxation has settled once its forces are under 0.12 eV/Å and the next step promises under 0.03 eV, or once they are under 0.35 eV/Å and two steps have gained under 0.03 eV.", "check_against_measurements": {"summary": "This method failed its comparison with measurements on such contacts. Against published hole barriers of 38 contacts on bare or terminated diamond, it was 0.62 eV off (root mean square), and 0.31 eV too high on average. The difference between two contacts or terminations was 0.66 eV off, which ties with the 0.67 eV of predicting none. Compounds and interface energies are unchecked. That comparison came before terminated faces were made to keep their order, and a rerun of most of those cases was no better. The calculated gap is 5.30 eV, against a measured 5.47 (as quoted by Baumann and Nemanich, Journal of Applied Physics 83, 2072, 1998). So these values are this method's, and aren't known to be a real contact's.", "properties": {}}, "notes": ["every interface is clean and at 0 K; the search lets the outer 3 to 4 Å of each crystal mix, which for a reactive metal can take up most or all of the contact, as that may be only 11 Å thick", "the search is short and can miss the lowest arrangement, and the barriers have no image lowering or band bending", "the k-mesh is shifted to leave out the zone's centre, so states at a band's very edge aren't sampled; a negative barrier means that the Fermi level lies in the band, and its size is rough", "VASP supplied the band edges' small steps from the k-mesh to the true extrema, and the spin–orbit shift", "each face has one terminating atom for each of its outer atoms, and the search favoured arrangements that keep that layer on it under the contact"], "caution": "Some of these results are doubtful; see the notes after them.", "electron_barrier_eV": 3.3, "hole_barrier_eV": 2.0, "hse06_band_gap_eV": 5.3, "interface_energy_J_per_m2": 1.37, "interface_energy_with_no_reservoir_J_per_m2": 1.61, "values_are": "means over the cells", "cells_without_a_result": 0, "barrier_standard_error_eV": 0.2, "barrier_standard_error_is": "from these cells' scatter", "chemical_potentials_against_the_elements_eV": {"C": 0.0, "Sc": -0.59, "Re": -0.3}, "cells": [{"contact_face": "(0001)", "contact_strains_percent": [-4.3, -4.3], "area_angstrom2": 22.0, "formula": "C80H8Re15Sc8", "electron_barrier_eV": 3.1, "hole_barrier_eV": 2.2, "interface_energy_J_per_m2": 1.32, "k_mesh": [6, 6, 1], "largest_force_eV_per_angstrom": 0.227, "relaxation_settled": true, "thickest_mixed_layer_angstrom": 0.0, "contact_atoms": 23, "contact_atoms_over_3.6_angstrom_from_the_semiconductors": 22, "structure_from_the_learned_potential": {"lattice_angstrom": [[5.035, 0.0, 0.0], [-2.518, 4.361, 0.0], [-1.347, -0.758, 41.49]], "species": ["Re", "Re", "Re", "Sc", "H", "H", "H", "H", "C", "C", "C", "C", "C", "C", "C", "C", "C", "C", "C", "C", "C", "C", "C", "C", "C", "C", "C", "C", "C", "C", "C", "C", "C", "C", "C", "C", "C", "C", "C", "C", "C", "C", "C", "C", "C", "C", "C", "C", "C", "C", "C", "C", "C", "C", "C", "C", "C", "C", "C", "C", "C", "C", "C", "C", "C", "C", "C", "C", "C", "C", "C", "C", "C", "C", "C", "C", "C", "C", "C", "C", "C", "C", "C", "C", "C", "C", "C", "C", "H", "H", "H", "H", "Sc", "Re", "Re", "Re", "Sc", "Re", "Sc", "Re", "Re", "Re", "Sc", "Re", "Sc", "Re", "Re", "Re", "Sc", "Re", "Sc"], "cartesian_positions_angstrom": [[0.03, 2.915, -15.046], [1.305, 0.712, -15.049], [3.792, 0.711, -15.048], [2.544, 2.9, -13.553], [0.009, 0.056, -11.613], [2.518, -0.001, -11.61], [1.212, 2.139, -11.604], [-1.186, 2.14, -11.608], [0.005, 4.355, -10.505], [0.008, -0.003, -10.501], [1.262, 2.172, -10.492], [-1.248, 2.174, -10.496], [2.526, 2.902, -10.023], [3.782, 0.72, -10.013], [1.267, 0.72, -10.013], [0.006, 2.905, -10.012], [2.522, 2.906, -8.472], [3.783, 0.721, -8.473], [1.261, 0.719, -8.47], [0.002, 2.904, -8.47], [2.523, 1.449, -7.963], [0.003, 1.45, -7.962], [1.263, 3.629, -7.961], [-1.256, 3.628, -7.958], [0.0, 1.45, -6.419], [2.522, 1.451, -6.418], [1.262, 3.632, -6.421], [-1.256, 3.631, -6.417], [2.519, 4.357, -5.906], [0.005, 4.356, -5.904], [1.261, 2.179, -5.906], [3.78, 2.177, -5.904], [5.035, -0.003, -4.367], [2.522, -0.001, -4.365], [1.261, 2.182, -4.363], [3.78, 2.178, -4.363], [1.263, 0.724, -3.849], [0.001, 2.906, -3.853], [3.778, 0.726, -3.847], [2.523, 2.903, -3.851], [1.259, 0.727, -2.313], [0.0, 2.907, -2.313], [3.777, 0.727, -2.313], [2.518, 2.907, -2.313], [2.518, 1.454, -1.799], [1.259, 3.634, -1.799], [0.0, 1.454, -1.799], [-1.259, 3.634, -1.799], [2.518, 1.454, -0.257], [1.259, 3.634, -0.257], [0.0, 1.454, -0.257], [-1.259, 3.634, -0.257], [-1.259, 2.18, 0.257], [-2.518, 4.361, 0.257], [1.259, 2.18, 0.257], [0.0, 4.361, 0.257], [-1.259, 2.18, 1.799], [-2.518, 4.361, 1.799], [1.259, 2.18, 1.799], [0.0, 4.361, 1.799], [0.0, 2.907, 2.313], [1.259, 0.727, 2.313], [2.518, 2.907, 2.313], [3.777, 0.727, 2.313], [-0.003, 2.907, 3.851], [1.258, 0.729, 3.851], [2.517, 2.908, 3.852], [3.774, 0.729, 3.849], [-0.003, 1.454, 4.362], [1.257, 3.634, 4.362], [2.516, 1.455, 4.363], [-1.261, 3.635, 4.364], [1.256, 3.636, 5.906], [-0.003, 1.454, 5.902], [-1.261, 3.636, 5.904], [2.518, 1.457, 5.901], [1.258, 2.179, 6.414], [-0.0, 0.001, 6.419], [2.515, 0.004, 6.42], [-1.259, 2.183, 6.418], [1.257, 2.181, 7.958], [2.518, 0.001, 7.967], [-0.003, 0.001, 7.967], [-1.26, 2.179, 7.966], [1.259, 0.727, 8.444], [-0.001, 2.908, 8.439], [2.516, 2.906, 8.44], [3.775, 0.727, 8.453], [1.258, 0.772, 9.556], [0.051, 2.891, 9.55], [2.467, 2.869, 9.552], [3.782, 0.726, 9.557], [-1.317, 3.591, 11.52], [2.448, 1.422, 13.02], [1.203, 3.576, 13.024], [-0.042, 1.419, 13.025], [-1.313, 3.594, 14.707], [3.719, 0.689, 15.268], [1.2, 2.142, 15.825], [2.493, 4.303, 17.501], [-0.092, 4.302, 17.503], [3.719, 2.177, 17.505], [1.2, 2.142, 19.18], [3.716, 0.69, 19.731], [-1.319, 3.596, 20.286], [1.198, 3.557, 21.961], [-0.026, 1.433, 21.963], [2.427, 1.435, 21.966], [-1.316, 3.596, 23.644], [3.72, 0.689, 24.191], [1.202, 2.141, 24.76]]}, "structure_relaxed_in_r2scan": {"lattice_angstrom": [[5.035, 0.0, 0.0], [-2.518, 4.361, 0.0], [-1.339, -0.754, 41.837]], "species": ["Re", "Re", "Re", "Sc", "H", "H", "H", "H", "C", "C", "C", "C", "C", "C", "C", "C", "C", "C", "C", "C", "C", "C", "C", "C", "C", "C", "C", "C", "C", "C", "C", "C", "C", "C", "C", "C", "C", "C", "C", "C", "C", "C", "C", "C", "C", "C", "C", "C", "C", "C", "C", "C", "C", "C", "C", "C", "C", "C", "C", "C", "C", "C", "C", "C", "C", "C", "C", "C", "C", "C", "C", "C", "C", "C", "C", "C", "C", "C", "C", "C", "C", "C", "C", "C", "C", "C", "C", "C", "H", "H", "H", "H", "Sc", "Re", "Re", "Re", "Sc", "Re", "Sc", "Re", "Re", "Re", "Sc", "Re", "Sc", "Re", "Re", "Re", "Sc", "Re", "Sc"], "cartesian_positions_angstrom": [[0.005, 2.92, -15.303], [1.27, 0.725, -15.312], [3.772, 0.723, -15.303], [2.508, 2.917, -13.844], [-0.001, 0.032, -11.612], [2.519, 0.001, -11.614], [1.233, 2.165, -11.611], [-1.235, 2.165, -11.611], [0.0, 4.361, -10.51], [-0.0, 0.002, -10.505], [1.258, 2.181, -10.504], [-1.259, 2.181, -10.504], [2.517, 2.909, -10.02], [3.775, 0.727, -10.017], [1.26, 0.726, -10.019], [-0.0, 2.91, -10.016], [2.518, 2.907, -8.471], [3.778, 0.727, -8.471], [1.259, 0.727, -8.472], [0.001, 2.907, -8.471], [2.519, 1.454, -7.96], [0.0, 1.454, -7.959], [1.259, 3.634, -7.963], [-1.258, 3.633, -7.961], [0.002, 1.453, -6.419], [2.52, 1.452, -6.417], [1.259, 3.633, -6.422], [-1.256, 3.632, -6.419], [2.519, 4.359, -5.91], [0.002, 4.36, -5.908], [1.261, 2.18, -5.911], [3.778, 2.179, -5.907], [5.036, 0.001, -4.369], [2.519, -0.0, -4.368], [1.259, 2.181, -4.37], [3.777, 2.18, -4.366], [1.259, 0.727, -3.852], [0.001, 2.907, -3.852], [3.777, 0.727, -3.852], [2.517, 2.908, -3.855], [1.259, 0.727, -2.313], [0.0, 2.907, -2.313], [3.777, 0.727, -2.313], [2.518, 2.907, -2.313], [2.518, 1.454, -1.799], [1.259, 3.634, -1.799], [0.0, 1.454, -1.799], [-1.259, 3.634, -1.799], [2.518, 1.454, -0.257], [1.259, 3.634, -0.257], [0.0, 1.454, -0.257], [-1.259, 3.634, -0.257], [-1.259, 2.18, 0.257], [-2.518, 4.361, 0.257], [1.259, 2.18, 0.257], [0.0, 4.361, 0.257], [-1.259, 2.18, 1.799], [-2.518, 4.361, 1.799], [1.259, 2.18, 1.799], [0.0, 4.361, 1.799], [0.0, 2.907, 2.313], [1.259, 0.727, 2.313], [2.518, 2.907, 2.313], [3.777, 0.727, 2.313], [0.0, 2.905, 3.853], [1.257, 0.724, 3.854], [2.516, 2.907, 3.855], [3.778, 0.722, 3.857], [0.001, 1.454, 4.366], [1.256, 3.628, 4.37], [2.516, 1.452, 4.367], [-1.258, 3.63, 4.365], [1.258, 3.632, 5.909], [-0.0, 1.45, 5.907], [-1.26, 3.633, 5.908], [2.517, 1.45, 5.909], [1.257, 2.179, 6.42], [-0.002, -0.004, 6.42], [2.518, -0.004, 6.422], [-1.258, 2.178, 6.42], [1.258, 2.177, 7.966], [2.52, -0.004, 7.97], [-0.001, -0.003, 7.967], [-1.258, 2.177, 7.968], [1.259, 0.721, 8.45], [-0.001, 2.905, 8.458], [2.52, 2.905, 8.452], [3.778, 0.724, 8.46], [1.258, 0.753, 9.559], [0.031, 2.89, 9.567], [2.49, 2.887, 9.561], [3.776, 0.723, 9.563], [-1.266, 3.574, 11.687], [2.491, 1.404, 13.149], [1.238, 3.57, 13.142], [-0.011, 1.406, 13.142], [-1.293, 3.588, 14.837], [3.739, 0.682, 15.404], [1.223, 2.134, 15.917], [2.504, 4.302, 17.59], [-0.069, 4.298, 17.613], [3.738, 2.171, 17.613], [1.214, 2.139, 19.306], [3.73, 0.686, 19.834], [-1.307, 3.594, 20.362], [1.203, 3.562, 22.055], [-0.025, 1.434, 22.055], [2.438, 1.432, 22.08], [-1.317, 3.599, 23.752], [3.719, 0.691, 24.268], [1.198, 2.146, 24.835]]}}, {"contact_face": "(10-10)", "contact_strains_percent": [1.8, -4.3], "area_angstrom2": 43.9, "formula": "C176H16Re25Sc16", "electron_barrier_eV": 3.49, "hole_barrier_eV": 1.8, "interface_energy_J_per_m2": 1.41, "rough_electron_barriers_at_the_semiconductors_upper_and_lower_faces_from_the_field_in_its_middle_eV": [3.34, 3.64], "k_mesh": [6, 4, 1], "largest_force_eV_per_angstrom": 0.136, "relaxation_settled": false, "thickest_mixed_layer_angstrom": 0.0, "contact_atoms": 41, "contact_atoms_over_3.6_angstrom_from_the_semiconductors": 41, "structure_from_the_learned_potential": {"lattice_angstrom": [[5.035, 0.0, 0.0], [0.0, 8.722, 0.0], [-0.05, 1.512, 42.671]], "species": ["Re", "Re", "Re", "Re", "Sc", "Sc", "Re", "Re", "Sc", "Sc", "H", "H", "H", "H", "H", "H", "H", "H", "C", "C", "C", "C", "C", "C", "C", "C", "C", "C", "C", "C", "C", "C", "C", "C", "C", "C", "C", "C", "C", "C", "C", "C", "C", "C", "C", "C", "C", "C", "C", "C", "C", "C", "C", "C", "C", "C", "C", "C", "C", "C", "C", "C", "C", "C", "C", "C", "C", "C", "C", "C", "C", "C", "C", "C", "C", "C", "C", "C", "C", "C", "C", "C", "C", "C", "C", "C", "C", "C", "C", "C", "C", "C", "C", "C", "C", "C", "C", "C", "C", "C", "C", "C", "C", "C", "C", "C", "C", "C", "C", "C", "C", "C", "C", "C", "C", "C", "C", "C", "C", "C", "C", "C", "C", "C", "C", "C", "C", "C", "C", "C", "C", "C", "C", "C", "C", "C", "C", "C", "C", "C", "C", "C", "C", "C", "C", "C", "C", "C", "C", "C", "C", "C", "C", "C", "C", "C", "C", "C", "C", "C", "C", "C", "C", "C", "C", "C", "C", "C", "C", "C", "C", "C", "C", "C", "C", "C", "C", "C", "C", "C", "C", "C", "C", "C", "C", "C", "C", "C", "C", "C", "C", "C", "C", "C", "H", "H", "H", "H", "H", "H", "H", "H", "Sc", "Sc", "Re", "Sc", "Sc", "Re", "Re", "Re", "Re", "Re", "Re", "Sc", "Sc", "Re", "Re", "Sc", "Sc", "Re", "Re", "Re", "Re", "Re", "Re", "Sc", "Sc", "Re", "Re", "Sc", "Sc", "Re", "Re"], "cartesian_positions_angstrom": [[2.539, 6.471, -17.059], [2.536, 2.191, -17.07], [3.823, 8.695, -16.316], [1.254, 8.694, -16.306], [0.023, 5.956, -15.622], [0.019, 2.708, -15.629], [2.535, 4.342, -15.588], [0.016, 8.705, -14.214], [2.544, 7.066, -14.11], [2.536, 1.616, -14.12], [0.003, 8.713, -11.625], [0.007, 4.361, -11.601], [2.52, 4.365, -11.604], [1.243, 6.545, -11.607], [3.803, 6.546, -11.604], [2.523, -0.001, -11.605], [1.237, 2.183, -11.606], [3.803, 2.184, -11.603], [0.004, 4.36, -10.499], [2.52, 4.362, -10.502], [0.002, 0.002, -10.507], [3.779, 6.544, -10.494], [1.261, 6.543, -10.497], [1.259, 2.182, -10.497], [3.781, 2.181, -10.494], [2.52, 0.002, -10.494], [0.004, 7.273, -10.019], [2.519, 7.271, -10.018], [1.262, 5.09, -10.015], [3.78, 5.088, -10.016], [2.521, 2.907, -10.019], [1.261, 0.727, -10.02], [3.779, 0.727, -10.021], [0.002, 2.908, -10.015], [3.777, 5.091, -8.47], [1.261, 5.091, -8.469], [2.52, 2.907, -8.471], [0.003, 7.272, -8.471], [1.261, 0.726, -8.474], [2.52, 7.271, -8.47], [0.001, 2.907, -8.471], [3.779, 0.727, -8.476], [2.521, 1.452, -7.964], [0.002, 1.452, -7.963], [3.779, 3.634, -7.96], [1.26, 3.634, -7.963], [0.002, 5.818, -7.953], [2.519, 5.819, -7.953], [1.262, 7.997, -7.956], [3.779, 7.998, -7.957], [3.778, 3.635, -6.418], [0.002, 1.453, -6.423], [1.26, 3.635, -6.42], [2.52, 1.454, -6.425], [1.261, 7.996, -6.416], [3.78, 7.997, -6.415], [2.519, 5.815, -6.412], [0.001, 5.815, -6.412], [1.261, 2.178, -5.91], [2.52, 0.003, -5.908], [3.778, 2.179, -5.913], [0.003, 0.002, -5.908], [2.52, 4.36, -5.902], [1.259, 6.543, -5.901], [3.779, 6.543, -5.903], [0.002, 4.361, -5.903], [1.259, 2.184, -4.368], [3.776, 2.183, -4.369], [2.518, 0.0, -4.366], [0.0, 8.72, -4.368], [1.26, 6.541, -4.359], [2.518, 4.362, -4.361], [3.776, 6.54, -4.361], [5.036, 4.361, -4.362], [3.777, 5.086, -3.851], [1.259, 5.087, -3.851], [0.0, 7.268, -3.852], [3.777, 0.729, -3.854], [2.518, 7.27, -3.852], [1.259, 0.73, -3.854], [0.0, 2.906, -3.853], [2.518, 2.907, -3.853], [3.777, 5.088, -2.313], [1.259, 5.088, -2.313], [0.0, 7.268, -2.313], [3.777, 0.727, -2.313], [2.518, 7.268, -2.313], [1.259, 0.727, -2.313], [0.0, 2.907, -2.313], [2.518, 2.907, -2.313], [0.0, 5.814, -1.799], [2.518, 5.814, -1.799], [1.259, 7.995, -1.799], [0.0, 1.454, -1.799], [3.777, 7.995, -1.799], [2.518, 1.454, -1.799], [1.259, 3.634, -1.799], [3.777, 3.634, -1.799], [0.0, 5.814, -0.257], [2.518, 5.814, -0.257], [1.259, 7.995, -0.257], [0.0, 1.454, -0.257], [3.777, 7.995, -0.257], [2.518, 1.454, -0.257], [1.259, 3.634, -0.257], [3.777, 3.634, -0.257], [1.259, 6.541, 0.257], [3.777, 6.541, 0.257], [2.518, 8.722, 0.257], [1.259, 2.18, 0.257], [0.0, 0.0, 0.257], [3.777, 2.18, 0.257], [2.518, 4.361, 0.257], [0.0, 4.361, 0.257], [1.259, 6.541, 1.799], [3.777, 6.541, 1.799], [2.518, 8.722, 1.799], [1.259, 2.18, 1.799], [0.0, 0.0, 1.799], [3.777, 2.18, 1.799], [2.518, 4.361, 1.799], [0.0, 4.361, 1.799], [2.518, 7.268, 2.313], [0.0, 7.268, 2.313], [3.777, 0.727, 2.313], [2.518, 2.907, 2.313], [1.259, 0.727, 2.313], [0.0, 2.907, 2.313], [3.777, 5.088, 2.313], [1.259, 5.088, 2.313], [2.515, 7.268, 3.851], [-0.001, 7.273, 3.851], [3.773, 0.728, 3.853], [2.515, 2.91, 3.852], [1.259, 0.731, 3.853], [-0.002, 2.908, 3.85], [3.774, 5.091, 3.852], [1.259, 5.089, 3.853], [3.776, 3.636, 4.362], [1.256, 3.634, 4.366], [5.034, 5.818, 4.364], [3.774, 7.995, 4.368], [2.516, 5.816, 4.368], [1.259, 7.998, 4.366], [-0.002, 1.454, 4.367], [2.517, 1.456, 4.366], [1.254, 3.638, 5.906], [2.516, 5.819, 5.909], [-0.001, 5.819, 5.908], [3.777, 3.635, 5.904], [3.775, 8.001, 5.91], [5.033, 1.452, 5.909], [1.254, 8.0, 5.907], [2.515, 1.457, 5.907], [1.255, 2.184, 6.419], [3.775, 6.546, 6.42], [1.258, 6.548, 6.422], [-0.002, 8.723, 6.427], [2.514, 8.724, 6.426], [-0.002, 4.365, 6.421], [3.776, 2.182, 6.418], [2.517, 4.361, 6.417], [1.256, 2.186, 7.96], [3.774, 6.544, 7.961], [-0.002, 8.723, 7.968], [1.258, 6.542, 7.963], [-0.003, 4.367, 7.963], [2.512, 8.72, 7.968], [3.77, 2.185, 7.957], [2.516, 4.365, 7.959], [-0.002, 7.267, 8.475], [-0.005, 2.91, 8.47], [2.517, 7.268, 8.48], [1.259, 0.733, 8.477], [3.772, 5.091, 8.48], [3.77, 0.732, 8.472], [2.515, 2.912, 8.476], [1.259, 5.088, 8.474], [-0.006, 2.908, 10.014], [-0.003, 7.27, 10.018], [1.255, 0.736, 10.023], [3.776, 0.737, 10.019], [3.778, 5.092, 10.031], [2.512, 2.912, 10.031], [1.248, 5.091, 10.023], [2.515, 7.275, 10.037], [2.51, 5.813, 10.496], [1.25, 8.003, 10.497], [3.776, 3.636, 10.505], [1.247, 3.638, 10.507], [3.78, 8.006, 10.497], [-0.003, 1.46, 10.508], [2.515, 1.457, 10.506], [5.032, 5.822, 10.515], [1.179, 8.043, 11.616], [5.024, 1.464, 11.612], [3.848, 3.607, 11.625], [-0.0, 5.821, 11.619], [1.175, 3.582, 11.627], [3.849, 8.046, 11.616], [2.503, 1.455, 11.616], [2.506, 5.807, 11.629], [2.502, 4.095, 13.499], [2.497, 7.633, 13.51], [2.504, 1.506, 14.845], [5.022, 3.091, 14.956], [5.02, 8.612, 14.967], [1.179, 5.855, 15.488], [3.83, 5.858, 15.49], [2.5, 3.723, 16.368], [2.499, 7.978, 16.379], [3.786, 1.489, 17.192], [1.215, 1.487, 17.197], [5.017, 4.218, 17.903], [5.016, 7.481, 17.908], [2.499, 5.851, 17.958], [5.016, 1.487, 19.385], [2.499, 3.146, 19.439], [2.498, 8.55, 19.443], [3.726, 5.845, 20.192], [1.27, 5.85, 20.196], [5.01, 3.62, 20.968], [5.011, 8.071, 20.971], [1.275, 1.489, 21.784], [3.714, 1.488, 21.79], [2.494, 4.199, 22.501], [2.494, 7.497, 22.504], [5.012, 5.848, 22.51], [2.492, 1.485, 24.011], [5.008, 3.135, 24.055], [5.009, 8.556, 24.056], [1.186, 5.844, 24.746], [3.796, 5.849, 24.746]]}, "structure_relaxed_in_r2scan": {"lattice_angstrom": [[5.035, 0.0, 0.0], [0.0, 8.722, 0.0], [-0.021, 1.465, 43.159]], "species": ["Re", "Re", "Re", "Re", "Sc", "Sc", "Re", "Re", "Sc", "Sc", "H", "H", "H", "H", "H", "H", "H", "H", "C", "C", "C", "C", "C", "C", "C", "C", "C", "C", "C", "C", "C", "C", "C", "C", "C", "C", "C", "C", "C", "C", "C", "C", "C", "C", "C", "C", "C", "C", "C", "C", "C", "C", "C", "C", "C", "C", "C", "C", "C", "C", "C", "C", "C", "C", "C", "C", "C", "C", "C", "C", "C", "C", "C", "C", "C", "C", "C", "C", "C", "C", "C", "C", "C", "C", "C", "C", "C", "C", "C", "C", "C", "C", "C", "C", "C", "C", "C", "C", "C", "C", "C", "C", "C", "C", "C", "C", "C", "C", "C", "C", "C", "C", "C", "C", "C", "C", "C", "C", "C", "C", "C", "C", "C", "C", "C", "C", "C", "C", "C", "C", "C", "C", "C", "C", "C", "C", "C", "C", "C", "C", "C", "C", "C", "C", "C", "C", "C", "C", "C", "C", "C", "C", "C", "C", "C", "C", "C", "C", "C", "C", "C", "C", "C", "C", "C", "C", "C", "C", "C", "C", "C", "C", "C", "C", "C", "C", "C", "C", "C", "C", "C", "C", "C", "C", "C", "C", "C", "C", "C", "C", "C", "C", "C", "C", "H", "H", "H", "H", "H", "H", "H", "H", "Sc", "Sc", "Re", "Sc", "Sc", "Re", "Re", "Re", "Re", "Re", "Re", "Sc", "Sc", "Re", "Re", "Sc", "Sc", "Re", "Re", "Re", "Re", "Re", "Re", "Sc", "Sc", "Re", "Re", "Sc", "Sc", "Re", "Re"], "cartesian_positions_angstrom": [[2.53, 6.543, -17.188], [2.53, 2.214, -17.192], [3.8, 8.741, -16.407], [1.259, 8.741, -16.407], [0.012, 5.998, -15.702], [0.012, 2.763, -15.708], [2.529, 4.387, -15.699], [0.012, 8.744, -14.316], [2.529, 7.122, -14.221], [2.529, 1.646, -14.227], [0.0, 8.72, -11.633], [0.001, 4.361, -11.617], [2.518, 4.363, -11.619], [1.243, 6.541, -11.62], [3.794, 6.542, -11.618], [2.518, 0.003, -11.62], [1.243, 2.179, -11.618], [3.793, 2.179, -11.618], [0.001, 4.362, -10.516], [2.518, 4.363, -10.515], [0.0, -0.002, -10.518], [3.776, 6.542, -10.511], [1.259, 6.542, -10.513], [1.259, 2.179, -10.51], [3.776, 2.179, -10.51], [2.518, -0.0, -10.51], [0.0, 7.268, -10.029], [2.517, 7.268, -10.026], [1.259, 5.088, -10.028], [3.778, 5.088, -10.027], [2.518, 2.909, -10.03], [1.258, 0.725, -10.031], [3.778, 0.725, -10.031], [-0.0, 2.908, -10.028], [3.776, 5.086, -8.479], [1.259, 5.086, -8.479], [2.518, 2.908, -8.481], [0.0, 7.267, -8.478], [1.26, 0.728, -8.48], [2.518, 7.268, -8.477], [-0.0, 2.907, -8.48], [3.776, 0.728, -8.48], [2.518, 1.456, -7.965], [0.0, 1.453, -7.966], [3.777, 3.633, -7.965], [1.259, 3.632, -7.965], [0.0, 5.812, -7.966], [2.517, 5.814, -7.967], [1.258, 7.996, -7.968], [3.778, 7.997, -7.967], [3.777, 3.636, -6.422], [0.0, 1.451, -6.424], [1.26, 3.635, -6.422], [2.518, 1.452, -6.422], [1.26, 7.993, -6.425], [3.777, 7.994, -6.424], [2.518, 5.816, -6.424], [-0.0, 5.816, -6.424], [1.258, 2.18, -5.912], [2.518, -0.002, -5.91], [3.777, 2.181, -5.913], [0.001, -0.002, -5.911], [2.518, 4.363, -5.91], [1.259, 6.541, -5.908], [3.776, 6.541, -5.907], [0.0, 4.362, -5.91], [1.258, 2.181, -4.371], [3.776, 2.181, -4.371], [2.517, 0.002, -4.368], [-0.0, 8.723, -4.369], [1.258, 6.54, -4.366], [2.518, 4.358, -4.368], [3.776, 6.541, -4.365], [5.035, 4.359, -4.368], [3.776, 5.086, -3.855], [1.259, 5.086, -3.855], [-0.0, 7.27, -3.854], [3.777, 0.728, -3.854], [2.517, 7.27, -3.854], [1.258, 0.728, -3.854], [-0.001, 2.905, -3.854], [2.517, 2.905, -3.854], [3.777, 5.088, -2.313], [1.259, 5.088, -2.313], [0.0, 7.268, -2.313], [3.777, 0.727, -2.313], [2.518, 7.268, -2.313], [1.259, 0.727, -2.313], [0.0, 2.907, -2.313], [2.518, 2.907, -2.313], [0.0, 5.814, -1.799], [2.518, 5.814, -1.799], [1.259, 7.995, -1.799], [0.0, 1.454, -1.799], [3.777, 7.995, -1.799], [2.518, 1.454, -1.799], [1.259, 3.634, -1.799], [3.777, 3.634, -1.799], [0.0, 5.814, -0.257], [2.518, 5.814, -0.257], [1.259, 7.995, -0.257], [0.0, 1.454, -0.257], [3.777, 7.995, -0.257], [2.518, 1.454, -0.257], [1.259, 3.634, -0.257], [3.777, 3.634, -0.257], [1.259, 6.541, 0.257], [3.777, 6.541, 0.257], [2.518, 8.722, 0.257], [1.259, 2.18, 0.257], [0.0, 0.0, 0.257], [3.777, 2.18, 0.257], [2.518, 4.361, 0.257], [0.0, 4.361, 0.257], [1.259, 6.541, 1.799], [3.777, 6.541, 1.799], [2.518, 8.722, 1.799], [1.259, 2.18, 1.799], [0.0, 0.0, 1.799], [3.777, 2.18, 1.799], [2.518, 4.361, 1.799], [0.0, 4.361, 1.799], [2.518, 7.268, 2.313], [0.0, 7.268, 2.313], [3.777, 0.727, 2.313], [2.518, 2.907, 2.313], [1.259, 0.727, 2.313], [0.0, 2.907, 2.313], [3.777, 5.088, 2.313], [1.259, 5.088, 2.313], [2.517, 7.266, 3.854], [0.0, 7.27, 3.854], [3.775, 0.727, 3.854], [2.518, 2.909, 3.855], [1.26, 0.728, 3.854], [-0.001, 2.906, 3.854], [3.777, 5.09, 3.854], [1.258, 5.086, 3.854], [3.777, 3.636, 4.368], [1.257, 3.633, 4.37], [5.036, 5.816, 4.369], [3.775, 7.994, 4.367], [2.517, 5.813, 4.37], [1.26, 7.996, 4.367], [-0.0, 1.452, 4.369], [2.518, 1.456, 4.37], [1.257, 3.635, 5.911], [2.519, 5.814, 5.911], [-0.0, 5.818, 5.911], [3.778, 3.634, 5.91], [3.775, 7.995, 5.908], [5.036, 1.452, 5.911], [1.259, 7.994, 5.909], [2.518, 1.455, 5.912], [1.258, 2.181, 6.424], [3.776, 6.542, 6.426], [1.26, 6.542, 6.425], [-0.0, 8.719, 6.423], [2.517, 8.722, 6.424], [-0.0, 4.364, 6.424], [3.778, 2.181, 6.423], [2.518, 4.359, 6.422], [1.26, 2.182, 7.966], [3.777, 6.54, 7.968], [0.001, 8.723, 7.964], [1.259, 6.541, 7.968], [0.001, 4.36, 7.967], [2.516, 8.723, 7.966], [3.776, 2.178, 7.965], [2.518, 4.36, 7.964], [-0.0, 7.27, 8.479], [-0.002, 2.906, 8.478], [2.518, 7.269, 8.478], [1.258, 0.728, 8.481], [3.776, 5.086, 8.48], [3.777, 0.724, 8.48], [2.519, 2.907, 8.479], [1.26, 5.087, 8.479], [-0.0, 2.903, 10.028], [-0.0, 7.267, 10.029], [1.26, 0.731, 10.029], [3.776, 0.731, 10.028], [3.779, 5.087, 10.03], [2.517, 2.906, 10.028], [1.255, 5.087, 10.029], [2.517, 7.269, 10.029], [2.517, 5.813, 10.505], [1.258, 7.998, 10.51], [3.776, 3.633, 10.509], [1.258, 3.633, 10.511], [3.776, 7.998, 10.509], [-0.0, 1.452, 10.521], [2.518, 1.454, 10.52], [5.036, 5.816, 10.521], [1.238, 8.014, 11.621], [5.035, 1.453, 11.622], [3.795, 3.62, 11.62], [-0.0, 5.815, 11.626], [1.24, 3.616, 11.621], [3.796, 8.014, 11.62], [2.517, 1.455, 11.625], [2.516, 5.813, 11.622], [2.508, 4.1, 13.913], [2.507, 7.576, 13.91], [2.507, 1.478, 15.167], [5.026, 3.034, 15.33], [5.026, 8.646, 15.328], [1.186, 5.84, 15.833], [3.826, 5.84, 15.841], [2.509, 3.651, 16.705], [2.508, 8.028, 16.703], [3.791, 1.478, 17.57], [1.225, 1.478, 17.57], [5.027, 4.238, 18.206], [5.027, 7.441, 18.205], [2.508, 5.84, 18.212], [5.027, 1.479, 19.806], [2.509, 3.122, 19.799], [2.508, 8.558, 19.799], [3.73, 5.84, 20.522], [1.288, 5.84, 20.521], [5.026, 3.675, 21.327], [5.026, 8.006, 21.327], [1.279, 1.48, 22.148], [3.739, 1.48, 22.148], [2.508, 4.198, 22.867], [2.508, 7.483, 22.868], [5.026, 5.841, 22.896], [2.508, 1.48, 24.395], [5.026, 3.098, 24.444], [5.026, 8.585, 24.446], [1.218, 5.842, 25.129], [3.799, 5.842, 25.129]]}}], "notes_on_the_results": {"notes": ["the relaxation of cell 2 stopped before it had settled, so those values aren't a fully relaxed interface's", "the search could add or remove atoms at the chemical potentials given, as if from a reservoir, and the interface energy includes what that gained; had the two crystals been their only source, with pure elements left over, the same cells would give 1.61 J/m², or less if those elements reacted in turn"]}, "run_times": ["structure search with the learned potential PET-MAD, 2 runs (111 to 233 atoms): 735 to 1,281 s each on 16 vCPUs (Intel Xeon).", "r²SCAN relaxation in our DFT code, 2 runs (111 to 233 atoms): 258 to 2,204 s each on 16 vCPUs (Intel Xeon).", "r²SCAN single point in our DFT code, 2 runs (111 to 233 atoms): 236 to 1,257 s each on 16 vCPUs (Intel Xeon)."]}